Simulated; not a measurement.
{"formula": "CsAl3P6O20", "space_group": "Aea2", "property": "refractive index and optical absorption", "method": {"name": "r²SCAN by independent particles, moved to HSE06's gap, without excitons, local fields, phonons or spin–orbit coupling", "program": "dft", "known_error": "In our tests on 54 crystals with direct gaps over 1.2 eV, it missed the refractive index measured below the gap by 3% on average, while Abbe numbers were about a quarter too high, and absorption near the edge was often only half the measured."}, "notes": ["The onsets share the error of HSE06's gap. In our tests on 19 crystals other than halides to which it gave over 6 eV, HSE06 missed the measured gap, mostly an edge of absorption, by 0.65 eV on average, and was usually too narrow.", "The remaining notes are on the crystal's structure and ground state.", "The gap in r²SCAN is typically 20 to 30% too narrow, by our tests."], "structure": {"cell": {"a": 12.223, "b": 13.335, "c": 10.058}, "sites": [["Cs", "4a", 0, 0, -0.0002], ["Al", "4a", 0, 0, 0.3801], ["Al", "8b", 0.2212, 0.2281, 0.5491], ["P", "8b", 0.0424, 0.3124, 0.0661], ["P", "8b", 0.1953, 0.3669, 0.2701], ["P", "8b", 0.2195, 0.0773, 0.3028], ["O", "8b", 0.0518, 0.4051, 0.9779], ["O", "8b", 0.0709, 0.2278, 0.5745], ["O", "8b", 0.0734, 0.352, 0.215], ["O", "8b", 0.1052, 0.035, 0.2703], ["O", "8b", 0.1257, 0.2344, 0.0292], ["O", "8b", 0.1961, 0.4841, 0.2975], ["O", "8b", 0.2018, 0.3152, 0.4005], ["O", "8b", 0.2216, 0.1126, 0.4446], ["O", "8b", 0.225, 0.3438, 0.6617], ["O", "8b", 0.2407, 0.1489, 0.7012]], "relaxed_in": "r²SCAN", "starting_structure": "a measured one from the Crystallography Open Database"}, "values": {"refractive_index_at_long_wavelengths": 1.54, "electronic_permittivity": 2.36, "refractive_index_at_589_nm": 1.55, "refractive_index_at_589_nm_by_polarisation": {"along a": 1.54, "along b": 1.54, "along c": 1.55}, "birefringence_at_long_wavelengths": 0.011, "birefringence_at_589_nm": 0.011, "abbe_number": 89, "onset_of_direct_absorption_at_1_per_μm_eV": 8.62, "onset_above_band_gap_eV": 1.14, "onset_of_direct_absorption_at_10_per_μm_eV": 9.56, "direct_absorption_at_589_nm_per_μm": 0, "efficiency_of_an_ideal_solar_cell_0.5_μm_thick_by_direct_absorption_percent": 0.0}, "ground_state": {"method": "r²SCAN", "program": "dft", "energy_above_hull_meV_per_atom": 4, "magnetic_order": "none"}, "notes_on_the_results": {"notes": ["Every transition is moved up by 1.17 eV, which makes the least direct gap 7.48 eV, as in HSE06. That is also its band gap.", "The transition across r²SCAN's least direct gap, at Γ, is forbidden or nearly so: its Kane energy 2|p|²/m is under 0.01 eV. The first transition at that point whose mean Kane energy is 1 eV or more lies 1.49 eV higher.", "Direct absorption that is under 1 per μm, but can still matter in a thick piece, begins at the least direct gap of 7.48 eV.", "The polarisations' onsets lie close together: their spread, from where one reaches 1 per μm to where all do, is 0.08 eV.", "Up to 14 eV, the mean ε₂, smoothed by 0.1 eV, has a peak of 2.6 at 11.9 eV."]}, "run_times": {"this_property": ["HSE06 single point with band energies (60 atoms, 8 k-points, bands at 3 k-points): 42 s on 32 vCPUs (AMD EPYC).", "r²SCAN single point with independent-particle optics (60 atoms, 32 k-points, 356 bands, k·p interpolation between the k-points): 1.8 min on 16 vCPUs (AMD EPYC).", "r²SCAN single point with independent-particle optics (60 atoms, 32 k-points, 1 k-point for the optics, 121 empty bands): 52 s on 16 vCPUs (AMD EPYC).", "Together these used 65 vCPU-minutes."]}}